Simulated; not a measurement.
{"material": "amorphous Co₇₃Zr₁₅Ni₁₂", "nominal_atomic_percent": {"Co": 73.0, "Ni": 12.0, "Zr": 15.0}, "how_its_cells_were_made": "The learned potential PET-OMat-S 1.0 cooled 4 melts of about 100 atoms (starting temperature 1700 to 1800 K) at 13 to 14 K/ps, with its pressure corrected to DFT's, to 45% of their starting temperature, and then to 300 K in a few ps. VASP, in r²SCAN at one k-point, with collinear spin from a ferromagnetic start, then relaxed each glass's atoms and volume at 0 K. So fast a quench leaves more disorder than a real glass has, and the composition may really crystallise or unmix.", "cell": "Number 3 of 4. One cell's values scatter about the glass's.", "atoms_in_the_cell": {"Co": 72, "Ni": 12, "Zr": 15}, "structure": {"method": "A learned potential's quench, relaxed in r²SCAN by VASP.", "cubic_cell_side_angstrom": 10.751, "positions_angstrom": {"Co": [[10.54, 10.43, 10.21], [9.32, 6.41, 0.1], [6.3, 9.71, 2.05], [6.25, 6.14, 4.52], [6.88, 4.38, 6.03], [10.26, 8.71, 4.96], [5.87, 7.05, 9.22], [1.75, 3.49, 1.56], [3.76, 4.58, 2.04], [9.3, 0.72, 1.5], [9.14, 1.92, 3.56], [7.94, 5.77, 2.26], [3.99, 6.99, 5.77], [9.98, 8.11, 9.29], [4.46, 4.54, 6.47], [3.71, 7.55, 10.18], [2.07, 4.26, 7.95], [2.6, 7.7, 4.0], [1.96, 7.58, 8.56], [8.47, 10.01, 9.24], [1.76, 10.18, 4.0], [5.89, 8.57, 5.62], [6.05, 6.55, 6.86], [3.93, 6.02, 8.25], [0.03, 3.99, 3.38], [4.97, 8.27, 3.59], [9.48, 9.42, 7.08], [5.65, 2.63, 7.56], [2.05, 6.16, 6.69], [7.71, 3.93, 3.76], [7.66, 8.05, 10.24], [1.57, 1.06, 8.79], [0.29, 1.9, 0.08], [2.9, 10.21, 7.64], [5.27, 3.99, 3.98], [4.32, 8.34, 7.69], [10.21, 6.12, 2.27], [0.38, 4.75, 0.23], [0.75, 9.52, 8.25], [4.04, 1.28, 9.34], [4.16, 3.74, 8.98], [3.2, 2.27, 7.35], [6.87, 8.88, 7.86], [7.13, 2.06, 5.27], [6.25, 4.8, 8.43], [0.62, 1.64, 2.34], [8.95, 4.34, 9.65], [10.3, 10.54, 3.5], [2.81, 0.97, 5.5], [0.63, 2.43, 6.79], [0.78, 6.45, 4.68], [7.21, 5.52, 10.65], [10.1, 0.79, 8.13], [4.12, 5.99, 3.72], [2.16, 3.07, 9.98], [0.34, 5.81, 8.87], [4.74, 2.34, 5.31], [6.11, 4.3, 1.83], [2.54, 5.38, 10.25], [0.02, 4.79, 6.74], [2.49, 1.08, 0.46], [10.6, 7.32, 6.93], [1.73, 8.49, 6.16], [1.68, 5.66, 2.6], [3.37, 6.88, 1.59], [9.58, 1.0, 5.7], [0.74, 1.85, 4.56], [4.88, 0.66, 1.07], [4.84, 5.27, 10.62], [0.06, 3.25, 8.91], [3.62, 9.4, 5.27], [0.78, 10.67, 6.21]], "Ni": [[6.64, 0.78, 8.93], [9.43, 3.39, 5.38], [0.67, 8.22, 2.84], [2.44, 9.78, 10.02], [5.08, 0.08, 3.98], [8.82, 1.67, 10.0], [7.33, 0.15, 0.42], [4.13, 2.9, 0.57], [8.08, 7.92, 5.99], [7.84, 0.29, 7.03], [7.48, 7.89, 3.55], [0.88, 10.21, 1.46]], "Zr": [[1.07, 7.63, 0.32], [9.11, 3.52, 1.35], [5.25, 9.64, 9.93], [8.43, 6.31, 8.05], [9.05, 8.79, 1.64], [3.35, 1.82, 2.97], [5.28, 0.16, 6.77], [9.06, 5.97, 4.78], [6.45, 2.83, 10.28], [7.74, 10.2, 4.48], [2.28, 4.08, 4.98], [8.39, 2.83, 7.63], [3.37, 9.47, 1.92], [5.94, 7.18, 1.46], [6.61, 1.8, 2.6]]}}, "density": {"method": "The volume that VASP's r²SCAN gave after the learned potential's quench.", "known_error": "Against 31 measured amorphous metals it was 3% high on average, and its root-mean-square error in a change was 9%.", "g_per_cm3": 8.44}}